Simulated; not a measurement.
{"formula": "NaBS2O8", "space_group": "P2/c", "property": "point defect", "of": {"defect": "B vacancy"}, "method": {"name": "r²SCAN supercell at one k-point, searched from several starting structures in PBEsol, corrected for its size, and set against HSE06's band edges", "program": "VASP 6.6.1, with our DFT code for the band edges and the permittivity, and pydefect 0.10.1 for the correction", "known_error": "This sort of defect wasn't checked systematically, but donors' levels deeper than 0.1 eV were 0.4 eV from measured ones on average, and anion vacancies' 0.6 eV, and localised holes were up to 0.8 eV too deep; formation energies were 0.5 eV off for Schottky and Frenkel pairs, nearly all in halides, and a like calculation of neutral oxygen vacancies was 0.8 eV off."}, "notes": ["Charges from +1 to −3 were calculated, in a supercell of 96 atoms whose images lie 11.0 Å apart. There, at one mean-value k-point, away from Γ, VASP relaxed 41 defect structures with PBEsol, and then, with r²SCAN, the best at each charge that the defect held. A relaxation stops, often at its first step in the second functional, once it is predicted to gain under 4 meV more in the first or 8 meV in the second, and that gain is counted. One that runs out of steps may have up to 50 meV left. The size correction (after Kumagai and Oba) uses a static permittivity of 3.4 to 5.9 by axis.", "The remaining notes are on the crystal's structure and ground state.", "The gap in r²SCAN is typically 20 to 30% too narrow, by our tests."], "caution": "Some of these results are doubtful; see the notes after them.", "structure": {"cell": {"a": 5.513, "b": 7.535, "c": 7.77, "beta": 108.78}, "sites": [["Na", "2e", 0, 0.066, 0.25], ["B", "2f", 0.5, 0.5457, 0.25], ["S", "4g", 0.3685, 0.2746, 0.0051], ["O", "4g", 0.1628, 0.1535, 0.9927], ["O", "4g", 0.3224, 0.4422, 0.1038], ["O", "4g", 0.3257, 0.3406, 0.8111], ["O", "4g", 0.3747, 0.2121, 0.4131]], "relaxed_in": "r²SCAN", "starting_structure": "a calculated one from the Materials Project"}, "values": {"host_band_gap_eV": 8.24, "stable_charges": [1, 0, -2, -3], "further_charges_may_be_stable": true, "transition_levels": [{"charges": "+1/0", "above_valence_band_eV": 1.13, "below_conduction_band_eV": 7.12}, {"charges": "0/-2", "above_valence_band_eV": null, "below_conduction_band_eV": null}, {"charges": "-2/-3", "above_valence_band_eV": 4.99, "below_conduction_band_eV": 3.26, "kind": "hole localised at the defect"}], "formation_energy_with_fermi_level_at_valence_band_top_eV": {"+1": 3.29, "0": 4.42, "-1": 6.81, "-2": 9.16, "-3": 14.14}, "formation_energy_with_fermi_level_in_mid_gap_eV": 0.91, "growth_for_these_energies": {"favours_the_defect": "most", "chemical_potentials_from_elements_at_0_K_eV": {"B": -5.28}, "in_equilibrium_with": ["O₂ gas at 1000 K and 1 bar", "solid Na₂S₂O₇ from the Materials Project", "solid NaBS₄O₁₄ from the Materials Project"]}, "opposite_growth": {"chemical_potentials_from_elements_at_0_K_eV": {"B": -3.76}, "in_equilibrium_with": ["elemental S", "solid Na₂S₂O₇ from the Materials Project", "solid B₂O₃ from the Materials Project"], "adds_to_formation_energy_eV": 1.52}, "unpaired_electrons": {"+1": 2, "0": 1, "-2": 1, "-3": 0}, "capture_of_a_carrier": {"charge_before": -2, "captures": "electron", "zero_phonon_line_eV": 3.26, "relaxation_energy_eV": 1.51, "mean_phonon_energy_meV": 98, "huang_rhys_factor": null, "classical_barrier_to_nonradiative_capture_eV": 0.51, "emission_peak_if_radiative_eV": 1.75, "emission_width_at_300_K_eV": 0.93}}, "ground_state": {"method": "r²SCAN", "program": "our DFT code", "energy_above_hull_meV_per_atom": 0, "magnetic_order": "none"}, "notes_on_the_results": {"notes": ["Aligned by the mean electrostatic potential, HSE06's valence-band top lies 0.87 eV below r²SCAN's, and its conduction-band bottom 0.36 eV above r²SCAN's, whose gap is 7.01 eV with the supercell's settings. Unless it is said below, a deep level stays put while those edges move, so its depth changes by that edge's shift.", "The level (0/−2) isn't settled, since if the localised hole comes out too deep, it comes out too near the valence band. The crossing (0/−3) doesn't depend on that, and lies 3.24 eV above the valence-band top. At the level (−2/−3) the hole is localised on a single O (one with 1 Na and 1 S neighbours). Its energy is taken from the orbital that it empties, in the distorted cell with that orbital filled, since r²SCAN would spread it out, and moves with the valence-band top from r²SCAN to HSE06.", "At a charge of −3, its 4 nearest O (at first 1.47 Å away) move by 0.3 to 0.7 Å outwards. At a charge of 0, with one unpaired electron and 79% of the atoms' spin on four O, its 4 nearest O (at first 1.47 Å away) move by up to 0.4 Å outwards and 0.2 Å inwards, and two O have formed a bond of 1.45 Å. At a charge of +1, with two unpaired electrons and 86% of the atoms' spin on five O, its 4 nearest O (at first 1.47 Å away) move by up to 0.8 Å outwards and 0.6 Å inwards, and two O have formed a bond of 1.47 Å. At a charge of −2 the defect has the localised hole. 65% of its orbital is on one O, with 30% in all on two more O nearby. The first O's bond to S, of 1.43 Å, lengthens by 0.07 Å, and its bond to Na, of 2.55 Å, lengthens by 0.53 Å. The O moves 0.22 Å relative to those neighbours.", "At a charge of −2 the defect can capture an electron from the conduction-band bottom, which frees 3.26 eV. The atoms then move, by 3.9 amu^½ Å in mass-weighted distance, and give 1.51 eV to phonons, so the emission peaks at 1.75 eV. Of that relaxation, 0.43 eV is the correction for the cell's size, mostly for the ions' polarisation beyond it. The motion and its forces are only those within the cell. By the forces that set off that motion, the phonons' mean energy is 98 meV, and so the Huang–Rhys factor is 15. That makes the band 0.90 eV wide at half its height in the cold, and 0.93 eV at 300 K. The two states' parabolas cross 0.51 eV up, which is the classical barrier to capture without light. Any error in HSE06's gap passes into these energies. Stiff modes rule the phonons' mean energy, and far softer ones the atoms' motion, so that Huang–Rhys factor can't be trusted. The electron is taken from its band's edge, though by this method it first traps itself in this crystal, by 2.86 eV, which would lower the zero-phonon line by as much. In our tests in GaN, this method's emission peaks were 0.15 to 0.9 eV too low.", "At a charge of −1 at least one starting structure didn't settle, or rearranged the whole cell, and is left out. At a charge of −1 or above, the vacancy's holes can bond the anions around it in many ways. So further starting structures brought those anions together, or moved one towards the empty site. The most promising new structures, if any, were also relaxed in r²SCAN, and count where it finds them clearly lower. A still lower one isn't ruled out.", "By this method a hole also traps itself in the perfect crystal, by 1.14 eV, so no more than the rest of its depth binds it to the defect.", "These numbers aren't settled, and are only for information. Counted from the valence-band top, the runs put the level (0/−2) at 2.37 eV.", "O₂ is taken as no richer than at 1000 K and 1 bar, and all else is at 0 K. With the Fermi level less than 3.66 eV below the conduction-band bottom its energy is below zero, so it would form until it had pushed the Fermi level back.", "The size correction reaches 3.6 eV, so the energy at a charge of −3 is less sure. By this method, the last hole at a charge of +1 is bound hardly more deeply, if at all, than one that traps itself in the perfect crystal, which gains 1.14 eV with its self-interaction avoided. So it may belong or pass to the host, and that charge may not be stable. Each charge's spin was chosen at a k-point that splits degenerate levels, and in PBEsol unless another came close there, so a higher one may be the true one. HSE06 often makes so wide a gap too narrow, by a few tenths of an eV or, in the widest, by over 2 eV, so levels may lie further from one edge or both than is given, and one just inside the true gap may be missed. The edges' error also passes into the formation energies of charged states, and of those with a shallow or localised carrier."]}, "run_times": {"this_property": ["Our DFT code, r²SCAN single point (24 atoms, 36 k-points): 21 s on 4 vCPUs (Intel Xeon).", "Our DFT code, HSE06 single point (24 atoms, 20 k-points): 26 s on 16 vCPUs (AMD EPYC).", "Our DFT code, r²SCAN single point with band energies (24 atoms, 72 k-points, bands at 4 k-points): 4 s on 16 vCPUs (AMD EPYC).", "Our DFT code, r²SCAN DFPT Γ-point phonons, permittivity and Born charges with their ground state (24 atoms, 36 k-points, further k-points of its own for the field's response): 44 s on 16 vCPUs (AMD EPYC).", "pydefect, finite-size charge corrections, 55 runs: 2 to 4 s each on 4 vCPUs, summing to 2.4 min.", "Its runs, timed or not, include those on the perfect crystal, and any on an element, but not those behind its hull of competing phases."]}}